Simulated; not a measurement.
{"formula": "RbIBr", "space_group": "I4/mmm", "property": "orbital make-up of the electronic states", "method": {"name": "r²SCAN+rVV10, with Löwdin's projections of the states", "program": "our DFT code", "known_error": "In our tests on 61 crystals, our DFT code and VASP agreed within 0.05 eV on a centre and 1 point on a share nine times in ten, but another choice of orbitals often changes a share by 10 to 60% of itself, and typically moves a centre by 0.1 eV, or by 0.3 for an early metal's d and 0.7 for a metal's p."}, "notes": ["Our DFT code projects the states on free atoms' orbitals, made orthogonal by Löwdin's method, and our own script averages over energy, so counts and shares are approximate.", "A shell's centre is the mean energy of the middle 80% of its filled states, over all its element's atoms, and its marks are the means around their 10% and 90% points. Its count includes its share of the bonds, so a formally empty shell has one too.", "Energies are from the valence-band top, and states are counted down to −17 eV. A shell may have gaps between its marks, so its centre is a mean and needn't be a level. Weight in a distant band can pull a mark far out, and the centre too.", "The shares of the highest filled and the lowest empty state are means over any states that are degenerate with them. Those within 0.3 eV can differ, since a flatter band nearby can outweigh that state.", "The rest of the states lies in shells that aren't named, such as most elements' outer s, or in no orbital, as between the atoms. Most metals' empty p shells aren't projected on, so their neighbours' counts and shares take in part of that weight.", "These states are calculated without spin–orbit coupling, which would split Br 4p, I 5p and Rb 4p.", "The remaining notes are on the crystal's structure and ground state.", "The gap of a halide in r²SCAN+rVV10 is typically 25 to 35% too narrow, by our tests.", "With spin–orbit coupling a gap in r²SCAN+rVV10 is usually too narrow, so it needn't be nearer the real one than the gap without."], "caution": "The crystal's structure or ground state is in some doubt; see the notes after the results.", "values": {"filled_shells": {"Rb 4p": {"electrons_per_atom": 6.0, "centre_eV": -9.53, "lower_mark_eV": -9.6, "upper_mark_eV": -9.5}, "I 5p": {"electrons_per_atom": 5.1, "centre_eV": -1.61, "lower_mark_eV": null, "upper_mark_eV": -0.2}, "Br 4p": {"electrons_per_atom": 5.7, "centre_eV": -1.12, "lower_mark_eV": -2.1, "upper_mark_eV": -0.4}}, "shares_within_0.3_eV_of_the_valence_band_top_percent": {"I 5p": 65, "Br 4p": 34, "the rest": 1}, "shares_within_0.3_eV_of_the_conduction_band_bottom_percent": {"I 5p": 75, "Br 4p": 18, "the rest": 7}, "shares_of_the_highest_filled_state_percent": {"I 5p": 85, "Br 4p": 15}, "shares_of_the_lowest_empty_state_percent": {"I 5p": 70, "Br 4p": 14, "the rest": 16}}, "structure": {"cell": {"a": 4.667, "c": 23.324}, "sites": [["Rb", "4e", 0, 0, 0.1581], ["I", "4e", 0, 0, 0.4396], ["Br", "4e", 0, 0, 0.3061]], "relaxed_in": "r²SCAN+rVV10", "starting_structure": "a calculated one, made by putting other elements into a structure from the Materials Project or the Crystallography Open Database and relaxing it with the learned potential PET-OMat"}, "ground_state": {"method": "r²SCAN+rVV10", "program": "our DFT code", "energy_above_hull_meV_per_atom": 21, "magnetic_order": "none"}, "notes_on_the_results": {"notes": ["Part of I 5p lies far down, among the s bands, which pull its lower mark down to −3.8 eV, so that isn't given as a value.", "The highest energy at which Rb 4p holds most of the states is −9.40 eV, and the next band begins 5.45 eV above that.", "The remaining notes are on the crystal's structure and ground state.", "Learned potentials relaxed some other structures of this formula and put them higher, and DFT didn't calculate them, so one may still be lower."]}, "run_times": {"this_property": ["Our DFT code, r²SCAN+rVV10 single point with density of states (6 atoms, 6×6×6 k-mesh, 12×12×12 k-mesh for the density of states): 18 s on 16 vCPUs (Intel Xeon)."]}}